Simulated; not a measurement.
{"material": "amorphous Ge₂₅In₁₈Te₅₇", "family": "selector and phase-change alloys", "design": {"base": "Te", "second": "Ge", "second_percent": 25, "third": "In", "third_percent": 18, "fourth": null, "fourth_percent": 0}, "nominal_atomic_percent": {"Ge": 25.0, "In": 18.0, "Te": 57.0}, "method": "One cell of this glass, which learned potentials quenched from the melt and DFT then relaxed. One cell's values scatter about the glass's. The melts were cooled under a load, which was chosen to bring six trial glasses near their measured densities. So fast a quench leaves more disorder than a real glass has, and the composition may really crystallise or unmix. VASP then calculated the cells in r²SCAN+rVV10 at one k-point, without spin. A cell counts as relaxed if no force is over 0.15 eV/Å. A learned potential proposes how the ions follow a strain or a field, and directions in which it slides are pinned. That can leave one cell's modulus a fifth too high. The moduli are Voigt's averages, an upper bound. Neighbours are counted within 0.4 Å of the sum of their covalent radii but not across four-membered rings, and their means are over the atoms. The mean bond length averages each kind of bond's median. The formation energy is from the elements' crystals and molecules, whose runs had their own cutoff and k-meshes, with no correction. The electrons' responses are plain r²SCAN's. The spectrum is of independent electrons on a finer mesh, with the empty bands raised by HSE06's shift. Tauc's line is fitted where α is 100,000 to 400,000 per cm. The index is at 1550 nm, from that spectrum alone. The index leaves out the defects' absorption, below the Tauc gap or under 0.25 eV in r²SCAN. A nearly gapless cell's index can be a fifth from the others'.", "check_against_measurements": {"summary": "Against measurements on chalcogenide films and glasses, this method's mean error, and its root-mean-square error in a change, were: density 3% low and 4% (32 cases, and 1 with no value); Young's modulus 14% low and 20% (32 cases); index 7% high and 11% (18 cases); dielectric constant κ 4% high and 24% (8 cases, and 2 with no value); Tauc gap 22% low and 29% (27 cases). Over amorphous materials of all sorts, they were 1% high and 2% for 50 bond lengths, and 1% high and 13% for 53 coordination numbers. Between like materials the Tauc gap did no better than predicting no change. There were too few cases to judge dielectric constant κ. No formation energy or thermal conductivity was compared.", "properties": {"density": {"bar": "met", "least_change_taken_as_resolved": "10%"}, "Young's modulus": {"bar": "missed, with an error in a change of 20%, against a bar of 13% and 44% for predicting no change", "least_change_taken_as_resolved": "22%"}, "refractive index": {"bar": "missed, with an error in a change of 11%, against a bar of 3.5% and 22% for predicting no change", "least_change_taken_as_resolved": "13%"}, "mean bond length": {"bar": "missed, with an error in a change of 2.7% among films, against a bar of 2% and 22% for predicting no change", "least_change_taken_as_resolved": "4%"}, "mean coordination number": {"bar": "missed, with an error in a change of 13% (15% among films), against a bar of 10% and 69% for predicting no change", "least_change_taken_as_resolved": "17%"}}, "failed": {"Tauc gap, between like materials": "an error in a change of 29%, against a bar of 9% and 24% for predicting no change"}}, "atoms_in_the_cell": {"Ge": 25, "In": 18, "Te": 57}, "density_g_per_cm3": 5.73, "youngs_modulus_gpa": 28.321, "mean_coordination": 3.22, "mean_bond_length_angstrom": 2.83, "formation_energy_ev_per_atom": -0.108, "bulk_modulus_gpa": 24.738, "shear_modulus_gpa": 10.816, "failures": [], "structure_from_the_learned_potential": {"cubic_cell_side_angstrom": 14.677, "positions_angstrom": {"Ge": [[4.919, 11.956, 11.483], [13.993, 6.767, 1.409], [7.525, 0.539, 13.794], [1.253, 11.077, 5.894], [10.709, 10.767, 4.442], [12.239, 0.587, 5.236], [2.681, 7.73, 6.959], [8.605, 2.481, 4.615], [13.321, 4.506, 4.145], [7.721, 9.209, 3.109], [0.085, 12.132, 9.95], [10.129, 6.457, 3.595], [3.519, 7.652, 14.672], [8.828, 1.572, 6.99], [6.943, 13.158, 5.579], [14.49, 7.927, 9.447], [10.088, 5.112, 14.079], [11.385, 12.414, 12.606], [4.83, 1.167, 4.79], [12.014, 10.776, 6.674], [4.942, 1.151, 0.496], [14.494, 9.544, 13.462], [4.095, 8.369, 10.556], [1.781, 4.517, 10.263], [10.971, 10.55, 8.878]], "In": [[4.117, 12.083, 7.904], [3.685, 12.112, 14.499], [9.956, 3.038, 10.507], [1.335, 0.115, 1.005], [6.804, 9.2, 13.12], [1.683, 2.826, 6.502], [11.572, 6.934, 7.628], [10.057, 13.744, 2.495], [6.262, 3.533, 11.853], [14.296, 2.977, 13.599], [10.577, 7.499, 11.337], [11.816, 14.241, 9.267], [6.75, 4.898, 1.624], [2.254, 4.569, 2.358], [11.129, 9.491, 0.633], [14.516, 10.629, 3.323], [5.516, 4.661, 7.783], [5.46, 10.191, 4.181]], "Te": [[1.15, 8.975, 1.106], [7.753, 4.961, 4.346], [2.128, 10.056, 8.419], [11.709, 2.205, 8.462], [13.055, 11.558, 14.672], [5.192, 7.442, 7.98], [2.669, 10.678, 12.24], [8.334, 7.402, 1.266], [12.663, 7.491, 13.766], [1.09, 5.161, 14.557], [13.502, 0.987, 0.663], [0.598, 2.351, 11.046], [4.134, 13.88, 10.019], [0.851, 5.103, 7.9], [14.445, 2.153, 4.436], [9.567, 9.689, 12.832], [2.189, 12.436, 2.198], [13.573, 12.777, 7.408], [5.356, 12.913, 3.485], [9.402, 8.43, 8.822], [12.228, 8.639, 3.111], [10.082, 14.324, 14.302], [3.041, 0.097, 13.436], [9.055, 8.657, 5.299], [9.57, 12.595, 9.64], [8.654, 3.157, 0.498], [5.368, 6.848, 12.495], [2.641, 13.533, 5.853], [0.665, 6.116, 4.174], [13.01, 10.091, 10.634], [4.18, 3.328, 9.877], [6.415, 10.177, 10.396], [9.516, 13.288, 5.389], [13.427, 14.046, 11.577], [8.853, 11.17, 1.709], [11.287, 4.852, 5.779], [6.269, 0.506, 7.113], [6.46, 10.906, 6.869], [4.389, 6.419, 2.348], [13.568, 8.673, 6.633], [8.601, 5.343, 11.654], [2.905, 9.186, 4.58], [1.668, 6.844, 11.41], [4.175, 3.794, 5.45], [5.148, 9.724, 0.704], [8.245, 4.028, 8.021], [4.78, 3.629, 14.201], [1.635, 0.459, 7.991], [11.56, 3.217, 12.879], [12.047, 4.772, 1.884], [3.015, 1.877, 2.488], [12.615, 5.945, 10.07], [7.792, 1.2, 11.135], [6.928, 1.294, 3.044], [12.75, 13.217, 3.423], [10.787, 1.859, 3.241], [6.492, 12.613, 13.502]]}}, "structure_relaxed_by_dft": {"cubic_cell_side_angstrom": 14.786, "positions_angstrom": {"Ge": [[4.964, 11.992, 11.58], [14.094, 6.867, 1.52], [7.72, 0.761, 13.919], [1.174, 11.12, 6.013], [10.817, 10.911, 4.429], [12.334, 0.522, 5.269], [2.611, 7.851, 7.107], [8.689, 2.388, 4.692], [13.346, 4.609, 4.217], [7.765, 9.172, 3.199], [0.022, 12.337, 10.152], [10.061, 6.404, 3.685], [3.709, 7.673, 14.691], [8.825, 1.537, 7.128], [7.042, 13.16, 5.685], [14.6, 8.202, 9.579], [10.158, 5.11, 14.037], [11.212, 12.584, 12.546], [4.868, 0.974, 4.658], [12.06, 10.911, 6.766], [4.862, 1.096, 0.447], [14.649, 9.377, 13.496], [4.308, 8.344, 10.772], [2.004, 4.419, 10.368], [11.017, 10.694, 9.004]], "In": [[4.17, 12.251, 7.971], [3.562, 12.086, 14.692], [9.987, 3.114, 10.419], [1.276, 0.168, 1.051], [6.862, 9.692, 13.345], [1.607, 2.804, 6.489], [11.652, 6.998, 7.754], [9.829, 13.98, 2.652], [6.387, 3.55, 11.885], [14.368, 3.021, 13.697], [10.767, 7.62, 11.534], [11.923, 14.423, 9.325], [6.813, 4.903, 1.513], [2.243, 4.683, 2.264], [11.173, 9.538, 0.683], [14.383, 10.981, 2.338], [5.5, 4.674, 7.705], [5.441, 10.176, 4.221]], "Te": [[1.278, 8.946, 1.039], [7.745, 4.859, 4.308], [2.127, 10.283, 8.485], [11.82, 2.245, 8.425], [13.201, 11.518, 14.544], [5.17, 7.461, 8.058], [2.728, 10.657, 12.32], [8.507, 7.415, 1.28], [12.679, 7.478, 13.971], [0.994, 5.293, 14.617], [13.531, 0.995, 0.623], [0.949, 2.247, 11.335], [4.335, 13.988, 10.133], [0.937, 5.034, 8.047], [14.476, 2.219, 4.407], [9.672, 9.886, 12.982], [2.023, 12.574, 2.375], [13.655, 12.885, 7.534], [5.607, 12.909, 3.473], [9.521, 8.516, 8.986], [12.52, 8.914, 3.203], [10.153, 14.425, 14.403], [2.934, 14.715, 13.556], [9.22, 8.699, 5.342], [9.657, 12.782, 9.886], [8.799, 3.147, 0.437], [5.758, 7.046, 12.735], [2.612, 13.649, 5.98], [0.678, 6.147, 4.201], [13.058, 10.255, 10.727], [4.358, 3.234, 9.867], [6.553, 10.271, 10.491], [9.613, 13.379, 5.679], [13.414, 14.205, 11.704], [8.932, 11.232, 1.908], [11.308, 4.897, 5.911], [6.225, 0.489, 7.045], [6.447, 10.908, 6.938], [4.47, 6.441, 2.317], [13.668, 8.775, 6.854], [8.672, 5.404, 11.624], [2.827, 9.236, 4.636], [1.949, 6.781, 11.397], [4.168, 3.639, 5.417], [5.11, 9.821, 0.879], [8.264, 4.094, 8.007], [4.807, 3.611, 14.191], [1.62, 0.48, 8.072], [11.667, 3.253, 12.81], [12.082, 4.926, 1.964], [3.004, 1.971, 2.452], [12.825, 6.077, 10.171], [7.919, 1.206, 11.214], [7.107, 1.146, 3.002], [12.677, 13.225, 3.406], [10.894, 1.846, 3.298], [6.44, 12.747, 13.613]]}}, "run_times": ["melt and quench on a learned NEP in LAMMPS, and an anneal on PET-MAD-S 1.6, 6 runs (100 atoms): 974 to 1,518 s each on 4 vCPUs (AMD EPYC).", "r²SCAN+rVV10 relaxation in VASP, 6 runs (100 atoms): 634 to 1,874 s each on 16 vCPUs (AMD EPYC, Intel Xeon).", "r²SCAN response to a field in VASP, 4 runs (100 atoms): 1,556 to 5,107 s each on 16 vCPUs (AMD EPYC, Intel Xeon).", "r²SCAN+rVV10 force constants in VASP, 4 runs (100 atoms): 462 to 817 s each on 16 vCPUs (AMD EPYC, Intel Xeon).", "r²SCAN+rVV10 elastic constants in VASP, 6 runs (100 atoms): 755 to 1,088 s each on 16 vCPUs (AMD EPYC, Intel Xeon).", "HSE06 levels in VASP, 4 runs (100 atoms): 130 to 222 s each on 16 vCPUs (AMD EPYC, Intel Xeon).", "r²SCAN optical spectrum in VASP, 4 runs (100 atoms): 386 to 808 s each on 16 vCPUs (AMD EPYC, Intel Xeon)."]}